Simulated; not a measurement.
{"material": "GaN with Lu on 16.7% of the cation sites, as a (0001) film at -1% biaxial strain", "wanted": "its permittivity, stiffness and piezoelectric constants", "series": ["GaN with 8 X on cation sites, in a cell of 48 formula units, as a film at -1% strain: the element X changes", "GaN with n Lu on cation sites, in a cell of 48 formula units, as a film at -1% strain: the number n changes", "GaN with 8 Lu on cation sites, in a cell of 48 formula units, as a film: the strain changes"], "method": "Plane-wave PAW DFT in our DFT code, at 0 K, in a neutral periodic cell of 48 formula units, Ga40Lu8N48, with a smooth cutoff centred at 570 eV (510 in HSE06). Structures were searched with the learned potential PET-MAD, and relaxed on the forces of r²SCAN+rVV10. The cations are in one fixed quasi-random arrangement. The film is a bulk cell with no surfaces, whose plane is held at this strain from the same composition's stress-free wurtzite phase (positive is tensile). Its height is free. Values in r²SCAN, PBEsol and LDA are each relaxed again in that functional, on its own lattice. Gaps are between the last filled and the first empty level on four k-points that include Γ, after a search for lower electronic states, and HSE06's are on the r²SCAN+rVV10 structures. Optical permittivities and Born charges are by perturbation theory, on k-points that our DFT code refines. The ions' harmonic response, the stiffness and the Berry phases are by finite differences on a shifted 2×2×2 k-mesh.", "definitions": "Permittivities are relative and at fixed strain, stiffnesses are at fixed field, and piezoelectric constants are the proper ones. All are those of one domain, with no part from moving walls, hopping defects or a change of phase. Axis 3 is c, from a cation to the anion that it bonds along c, and the tensors are averaged about it. d33f = e33/C33 and e31f = e31 − e33·C13/C33 are a clamped film's, kt² = e33²/(e33² + ε₀·ε33·C33), and the sound speed is the longitudinal one at open circuit. Stiffnesses are the slopes of the stress in the strained state, and C13 is that of σ3. The effective polar frequency is that at which one vibration with all the Born charges' strength would give the ions' part of the permittivity. The shifts are means along axis 3, for a field or a strain along it, and linearity is tested only there. Coordinations are Hoppe's effective ones.", "known_errors": ["Mean errors of r²SCAN+rVV10 against measurements at room temperature, with marks that were set beforehand: undoped wurtzites' stiffness, 5% on 15 values (mark 10%); undoped wurtzites' piezoelectric constants, 17% on 6 values (mark 20%); undoped wurtzites' static permittivity, 8% on 5 values (mark 15%); d33 in wurtzite alloys other than AlScN, 57% on 4 values (mark 30%), which misses; their gain in d33, 37% on 6 changes with doping (mark 50%); wurtzites' optical permittivity, 12% on 11 values (mark 10%) and 37% on 5 changes with doping (mark 50%), which misses.", "For GaN alone, the sizes were off by these amounts: static permittivity +0 to +1% (2 values); stiffness −2 to +5% (5 values); optical permittivity +1% (1 value).", "Most alloys' measured values are films' or resonators', and laboratories differ by up to about half, so that error may not all be the method's. Strained films, GaN's piezoelectric constants and hosts other than AlN, GaN and ZnO weren't checked against measurements.", "Against denser k-meshes, in three alloys, the semilocal permittivities, stiffnesses and e33 moved by 0.2% at most, and the shears' e by under 2%.", "In 8 polar cells VASP, along our DFT code's patterns of shifts, differed on average by 12.6% in the ions' part of ε33, 1.2% in e33 and 0.3% in C33.", "In 12 nitride alloys, the standard deviation between two or three quasi-random arrangements was 0 to 8% in e33, 1 to 12% in d33f and 0 to 5% in ε33."], "phases": {"wurtzite": {"static_permittivity_33": {"r²SCAN+rVV10": 11.36, "r²SCAN": 11.45, "PBEsol": 12.0, "LDA": 11.55}, "static_permittivity_11": {"r²SCAN+rVV10": 9.85, "r²SCAN": 9.9, "PBEsol": 10.41, "LDA": 10.07}, "optical_permittivity_33": {"r²SCAN+rVV10": 5.78, "r²SCAN": 5.76, "PBEsol": 6.29, "LDA": 6.14}, "optical_permittivity_11": {"r²SCAN+rVV10": 5.59, "r²SCAN": 5.57, "PBEsol": 6.08, "LDA": 5.94}, "e33_C_per_m2": {"r²SCAN+rVV10": 1.03, "r²SCAN": 0.96, "PBEsol": 0.98, "LDA": 1.04}, "e31_C_per_m2": {"r²SCAN+rVV10": -0.57, "r²SCAN": -0.54, "PBEsol": -0.54, "LDA": -0.57}, "e15_C_per_m2": {"r²SCAN+rVV10": -0.36, "r²SCAN": -0.34, "PBEsol": -0.34, "LDA": -0.37}, "d33f_pm_per_V": {"r²SCAN+rVV10": 3.26, "r²SCAN": 3.07, "PBEsol": 3.26, "LDA": 3.26}, "e31f_C_per_m2": {"r²SCAN+rVV10": -0.96, "r²SCAN": -0.89, "PBEsol": -0.92, "LDA": -0.98}, "thickness_coupling_kt2_percent": {"r²SCAN+rVV10": 3.2, "r²SCAN": 2.8, "PBEsol": 2.9, "LDA": 3.2}, "C33_GPa": {"r²SCAN+rVV10": 316, "r²SCAN": 313, "PBEsol": 299, "LDA": 319}, "C11_GPa": {"r²SCAN+rVV10": 314, "r²SCAN": 312, "PBEsol": 298, "LDA": 316}, "C12_GPa": {"r²SCAN+rVV10": 147, "r²SCAN": 142, "PBEsol": 139, "LDA": 150}, "C13_GPa": {"r²SCAN+rVV10": 120, "r²SCAN": 116, "PBEsol": 114, "LDA": 124}, "C44_GPa": {"r²SCAN+rVV10": 77, "r²SCAN": 78, "PBEsol": 72, "LDA": 76}, "sound_speed_along_c_km_per_s": {"r²SCAN+rVV10": 6.81, "r²SCAN": 6.79, "PBEsol": 6.63, "LDA": 6.76}, "gap_eV": {"r²SCAN+rVV10": 2.55, "r²SCAN": 2.55, "PBEsol": 2.09, "LDA": 2.31, "HSE06": 3.4}, "lattice_constants_A": {"r²SCAN+rVV10": [3.233, 5.27], "r²SCAN": [3.24, 5.282], "PBEsol": [3.236, 5.279], "LDA": [3.205, 5.231]}, "what_explains_them_in_r²SCAN+rVV10": {"c_over_a": 1.63, "mean_u": 0.3777, "least_and_most_buckling_of_a_column_A": [0.42, 0.72], "volume_per_cation_site_A3": 23.84, "density_g_per_cm3": 7.052, "by_element": {"Ga": {"coordination": 4.0, "bond_A": 1.948, "bader_charge_e": 1.65, "born_charge_11_33_e": [2.66, 2.78], "shift_against_N_pm_per_MV_per_cm": 0.24, "shift_against_N_pm_per_percent_of_strain": 0.7}, "Lu": {"coordination": 4.0, "bond_A": 2.146, "bader_charge_e": 1.95, "born_charge_11_33_e": [2.86, 3.13], "shift_against_N_pm_per_MV_per_cm": 0.33, "shift_against_N_pm_per_percent_of_strain": 2.45}, "N": {"coordination": 3.8, "bond_A": 1.967, "bader_charge_e": -1.7, "born_charge_11_33_e": [-2.69, -2.84]}}, "mean_stress_in_the_plane_GPa": -3.6, "effective_polar_frequency_11_33_per_cm": [544, 500], "ions'_part_of_the_permittivity_33": {"linear": 5.58, "between fields of ±1 MV/cm": 5.59}, "with_the_ions_clamped": {"e33_C_per_m2": -0.9, "C33_GPa": 414}, "ions'_part_of_e33_C_per_m2": {"linear": 1.93, "between strains of ±0.5%": 1.93}}}}, "changes": {"from": "GaN with Lu on 16.7% of the cation sites, as a (0001) film at 0% biaxial strain", "the wurtzite phase's static permittivity along c": {"r²SCAN+rVV10": -0.32, "r²SCAN": -0.31, "PBEsol": -0.34, "LDA": -0.33, "methods_agree_on_the_sign": "yes"}, "the wurtzite phase's e33, in C/m²": {"r²SCAN+rVV10": -0.23, "r²SCAN": -0.23, "PBEsol": -0.23, "LDA": -0.24, "methods_agree_on_the_sign": "yes"}, "the wurtzite phase's d33 with its plane clamped, in pm/V": {"r²SCAN+rVV10": -0.99, "r²SCAN": -0.96, "PBEsol": -1.06, "LDA": -1.03, "methods_agree_on_the_sign": "yes"}, "the wurtzite phase's thickness coupling kt², in %": {"r²SCAN+rVV10": -1.7, "r²SCAN": -1.6, "PBEsol": -1.7, "LDA": -1.8, "methods_agree_on_the_sign": "yes"}, "the wurtzite phase's C33, in GPa": {"r²SCAN+rVV10": 20, "r²SCAN": 19, "PBEsol": 19, "LDA": 21, "methods_agree_on_the_sign": "yes"}}, "r²SCAN+rVV10_structure_of_the_wurtzite_phase": {"cell_A": [[9.698, 0.0, 0.0], [0.0, 11.198, 0.0], [0.0, 0.0, 10.54]], "fractional_positions": {"Ga": "0.0014 0.0008 0.9997; 0.1637 0.2475 0.9986; 0.9985 0.1633 0.2491; 0.1618 0.4095 0.2479; 0.9947 0.0001 0.4999; 0.1589 0.2499 0.4991; 0.9982 0.1667 0.7495; 0.1632 0.4116 0.7523; 0.0058 0.5027 0.9966; 0.1585 0.7546 0.0022; 0.0019 0.6723 0.2499; 0.1595 0.9231 0.2476; 0.9958 0.4999 0.5053; 0.1577 0.7549 0.4994; 0.9975 0.6674 0.7487; 0.1590 0.9205 0.7529; 0.3291 0.9995 0.0010; 0.4992 0.2507 0.0041; 0.3299 0.1717 0.2460; 0.5058 0.4049 0.2501; 0.5049 0.2453 0.4956; 0.3301 0.1615 0.7524; 0.3300 0.4916 0.0118; 0.4996 0.7516 0.9988; 0.5022 0.9246 0.2523; 0.5063 0.7529 0.5057; 0.5000 0.9193 0.7494; 0.8342 0.2513 0.9955; 0.6698 0.1621 0.2539; 0.6735 0.9978 0.5012; 0.8340 0.2495 0.5043; 0.6689 0.1646 0.7452; 0.8389 0.4181 0.7527; 0.6654 0.4999 0.9987; 0.8409 0.7495 0.9968; 0.8384 0.9189 0.2528; 0.6742 0.4999 0.5083; 0.8351 0.7495 0.5048; 0.6738 0.6713 0.7513; 0.8392 0.9154 0.7474", "Lu": "0.3317 0.0030 0.4951; 0.5039 0.4063 0.7508; 0.3284 0.6709 0.2364; 0.3302 0.4955 0.4865; 0.3283 0.6711 0.7573; 0.6679 0.0013 0.9961; 0.8406 0.4135 0.2486; 0.6693 0.6722 0.2505", "N": "0.9979 0.0036 0.1854; 0.1605 0.2466 0.1841; 0.9960 0.1643 0.4372; 0.1421 0.4083 0.4311; 0.9982 0.0043 0.6860; 0.1647 0.2467 0.6879; 0.9989 0.1658 0.9353; 0.1667 0.4128 0.9392; 0.0179 0.5119 0.1798; 0.1497 0.7653 0.1833; 0.9974 0.6639 0.4379; 0.1487 0.9145 0.4310; 0.0029 0.5004 0.6918; 0.1492 0.7607 0.6841; 0.0028 0.6654 0.9337; 0.1649 0.9185 0.9393; 0.3310 0.0041 0.1922; 0.5036 0.2409 0.1890; 0.3302 0.1860 0.4295; 0.5221 0.4084 0.4376; 0.3282 0.9966 0.6993; 0.4978 0.2266 0.6784; 0.3328 0.1669 0.9404; 0.4962 0.4168 0.9536; 0.3346 0.4787 0.2000; 0.5022 0.7704 0.1786; 0.3326 0.6843 0.4458; 0.5162 0.9129 0.4366; 0.3223 0.4928 0.6888; 0.5135 0.7568 0.6896; 0.3284 0.6619 0.9679; 0.4845 0.9113 0.9326; 0.6708 0.9997 0.2003; 0.8329 0.2343 0.1801; 0.6720 0.1632 0.4403; 0.8340 0.4152 0.4533; 0.6714 0.9982 0.6916; 0.8338 0.2516 0.6903; 0.6650 0.1837 0.9287; 0.8370 0.4193 0.9416; 0.6568 0.4943 0.1808; 0.8479 0.7594 0.1809; 0.6692 0.6647 0.4546; 0.8349 0.9134 0.4401; 0.6811 0.5073 0.6931; 0.8367 0.7516 0.6894; 0.6685 0.6683 0.9405; 0.8489 0.9102 0.9309"}}, "run_times": ["one phase's search with PET-MAD, and its r²SCAN+rVV10 relaxations in our DFT code (96 atoms): 163 s on 4 vCPUs (AMD EPYC).", "one phase's search with PET-MAD, and its r²SCAN+rVV10 relaxations in our DFT code (96 atoms): 118 s on 8 vCPUs (AMD EPYC).", "one phase's r²SCAN+rVV10 relaxations in our DFT code as a clamped film, with starts and steps from PET-MAD (96 atoms): 153 s on 8 vCPUs (Intel Xeon).", "r²SCAN+rVV10 relaxations and responses to fields and strains, for 1 phase, in our DFT code (96 atoms): 10,677 s on 16 vCPUs (Intel Xeon).", "the phases relaxed again in r²SCAN, in our DFT code, with steps from PET-MAD (96 atoms): 126 s on 8 vCPUs (Intel Xeon).", "r²SCAN relaxations and responses to fields and strains, for 1 phase, in our DFT code (96 atoms): 5,076 s on 16 vCPUs (Intel Xeon).", "the phases relaxed again in PBEsol, in our DFT code, with steps from PET-MAD (96 atoms): 177 s on 8 vCPUs (Intel Xeon).", "PBEsol relaxations and responses to fields and strains, for 1 phase, in our DFT code (96 atoms): 3,247 s on 16 vCPUs (Intel Xeon).", "the phases relaxed again in LDA, in our DFT code, with steps from PET-MAD (96 atoms): 157 s on 8 vCPUs (Intel Xeon).", "LDA relaxations and responses to fields and strains, for 1 phase, in our DFT code (96 atoms): 4,789 s on 16 vCPUs (Intel Xeon).", "HSE06 single points in our DFT code, with a search for lower electronic states (96 atoms): 519 s on 16 vCPUs (Intel Xeon)."]}